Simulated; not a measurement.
{"formula": "Sc3NbAl8", "space_group": "R3m", "property": "plasma frequency and Fermi velocity", "method": {"name": "r²SCAN", "program": "The DFT code and BoltzTraP2 26.3.1", "known_error": "In our tests on 28 metals, its plasma frequencies missed the measured ones by 13% in the median and were mostly too high, most of all in the magnets Fe and FeSn, at 1.7 and 2.6 times the measured."}, "notes": ["BoltzTraP2 interpolated the bands from 728 irreducible k-points. The sums over the Fermi surface are at 300 K, without spin–orbit coupling. The plasma frequency is Drude's, unscreened. All electrons are taken to have one mean free path λ, which isn't calculated. Correlations that make electrons heavier are left out."], "structure": {"cell": {"a": 5.275, "c": 25.868}, "sites": [["Sc", "3a", 0, 0, 0], ["Sc", "3a", 0, 0, 0.1259], ["Sc", "3a", 0, 0, 0.5026], ["Nb", "3a", 0, 0, 0.6259], ["Al", "3a", 0, 0, 0.3135], ["Al", "3a", 0, 0, 0.8135], ["Al", "9b", 0.1664, 0.8336, 0.8984], ["Al", "9b", 0.1672, 0.8328, 0.3952]], "relaxed_in": "r²SCAN", "starting_structure": "a calculated one from the Alexandria database"}, "values": {"plasma_frequency_eV": 2.43, "rms_fermi_velocity_1e5_m_per_s": 3.1, "resistivity_times_mean_free_path_1e-16_ohm_m2": 27.1, "lowest_plasma_frequency_eV": 1.88, "highest_plasma_frequency_eV": 2.66, "resistivity_times_mean_free_path_along_best_axis_1e-16_ohm_m2": 22.5, "resistivity_times_mean_free_path_along_worst_axis_1e-16_ohm_m2": 45.8}, "ground_state": {"method": "r²SCAN", "program": "dft", "energy_above_hull_meV_per_atom": 24, "magnetic_order": "none"}, "notes_on_the_results": {"notes": ["The plasma frequency is 2.66 eV in the ab plane and 1.88 along c, with a root mean square of 2.43. On their own k-mesh, these sums have 0.41 states per eV and atom at the Fermi level.", "The resistivity times λ is 22.5 × 10⁻¹⁶ Ω m² in the ab plane and 45.8 along c, with a harmonic mean of 27.1."]}, "run_times": {"this_property": ["r²SCAN single point with band energies (12 atoms, 256 k-points, bands at 48 k-points): 24 s on 4 vCPUs (AMD EPYC).", "r²SCAN single point with band energies, 6 runs (12 atoms, 256 k-points): from 11 s (bands at 320 k-points) to 22 s (bands at 728 k-points) on 16 vCPUs (AMD EPYC), summing to 85 s.", "BoltzTraP2, band interpolation and Boltzmann transport, 4 runs (12 atoms, 5 bands): from 3 s (48 irreducible k-points) to 7 s (728 irreducible k-points) on 4 vCPUs (AMD EPYC), summing to 18 s.", "Together these used 25 vCPU-minutes."]}}